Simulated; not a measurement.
{"formula": "Sc6PtBi2", "space_group": "P-62m", "property": "plasma frequency and Fermi velocity", "method": {"name": "r²SCAN", "program": "The DFT code and BoltzTraP2 26.3.1", "known_error": "In our tests on 28 metals, its plasma frequencies missed the measured ones by 13% in the median and were mostly too high, most of all in the magnets Fe and FeSn, at 1.7 and 2.6 times the measured."}, "notes": ["BoltzTraP2 interpolated the bands from 108 irreducible k-points. The sums over the Fermi surface are at 300 K, without spin–orbit coupling. The plasma frequency is Drude's, unscreened. All electrons are taken to have one mean free path λ, which isn't calculated. Correlations that make electrons heavier are left out.", "These are the figures of the magnetic order that is given, and can change much with that order.", "The remaining notes are on the crystal's structure and ground state.", "r²SCAN can give a metal moments that are too large, or that the real one lacks, and can choose the wrong order."], "structure": {"cell": {"a": 7.825, "c": 3.982}, "sites": [["Sc", "3f", 0.3911, 0, 0], ["Sc", "3g", 0.7619, 0, 0.5], ["Pt", "1a", 0, 0, 0], ["Bi", "2d", "1/3", "2/3", 0.5]], "relaxed_in": "r²SCAN", "starting_structure": "a calculated one from the Alexandria database"}, "values": {"plasma_frequency_eV": 2.13, "rms_fermi_velocity_1e5_m_per_s": 2.47, "resistivity_times_mean_free_path_1e-16_ohm_m2": 28.2, "lowest_plasma_frequency_eV": 1.49, "highest_plasma_frequency_eV": 3.02, "resistivity_times_mean_free_path_along_best_axis_1e-16_ohm_m2": 14.4, "resistivity_times_mean_free_path_along_worst_axis_1e-16_ohm_m2": 54.2, "spin_polarisation_of_current_percent": 63}, "ground_state": {"method": "r²SCAN", "program": "dft", "energy_above_hull_meV_per_atom": 14, "magnetic_order": "ferromagnetic"}, "notes_on_the_results": {"notes": ["The plasma frequency is 1.49 eV in the ab plane and 3.02 along c, with a root mean square of 2.13.", "The resistivity times λ is 54.2 × 10⁻¹⁶ Ω m² in the ab plane and 14.4 along c, with a harmonic mean of 28.2.", "The mean plasma frequency is 1.92 eV for the majority spin and 0.92 eV for the minority spin, which add in squares. In these sums the two spins have 0.47 and 0.19 states per eV and atom, with root-mean-square velocities of 2.66 and 1.97 × 10⁵ m/s. With one relaxation time, the current's spin polarisation is 63%, in favour of the majority spin."]}, "run_times": {"this_property": ["r²SCAN single point with band energies, 3 runs (9 atoms, 624 k-points, spin-polarised): from 25 s (bands at 49 k-points) to 59 s (bands at 320 k-points) on 16 vCPUs (AMD EPYC), summing to 2.0 min.", "BoltzTraP2, band interpolation and Boltzmann transport, 2 runs (9 atoms, 13 bands): 5 s (49 irreducible k-points) and 5 s (108 irreducible k-points) on 4 vCPUs (AMD EPYC).", "Together these used 33 vCPU-minutes."]}}